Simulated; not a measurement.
{"title": "Selective deposition: Ru(tmm)(CO)₃ [tricarbonyl(trimethylenemethane)ruthenium] on a layer of the inhibitor hexyne [3-hexyne] on amorphous WO₃ with 4.1 OH per nm² (a model of tungsten's native oxide)", "layer": {"each_molecule_binds_by": "hexyne + H* → C₆H₁₁*", "molecules_in_the_full_cell": 4, "molecules_per_nm2": 2.7, "note": "The layer is taken as given here, whether or not it would form and last at a process's temperature."}, "notation": "A star marks what is bound to the surface, and an inhibitor's group is written as its formula in square brackets.", "series": [{"series": "Selective deposition: Ru(tmm)(CO)₃ [tricarbonyl(trimethylenemethane)ruthenium] on a layer of hexyne [3-hexyne] on each surface", "what_changes": "the surface"}, {"series": "Selective deposition: each precursor on a layer of hexyne [3-hexyne] on amorphous WO₃ with 4.1 OH per nm² (a model of tungsten's native oxide)", "what_changes": "the precursor"}, {"series": "Selective deposition: Ru(tmm)(CO)₃ [tricarbonyl(trimethylenemethane)ruthenium] on a layer of each inhibitor on amorphous WO₃ with 4.1 OH per nm² (a model of tungsten's native oxide)", "what_changes": "the inhibitor"}], "method": {"slab": "The slab is a free film of fixed area, which a learned potential quenched from the melt, gave three split water molecules on top, and annealed. r²SCAN+rVV10 then relaxed it, and found no lower form in three anneals of 2 ps from 700 K. Its lower part is held, and its back is bare. Learned potentials proposed the layer's packing. For this record DFT relaxed all but the 41 held atoms of the slab's 169 (W₂₄C₂₄H₄₆O₇₅), in a periodic cell of 13.00 by 13.00 Å at 120° (1.46 nm²) that is 32.5 Å high. Those atoms and that height are the full layer's.", "dft": "Plane-wave PAW DFT, with a cutoff of 540 eV (around which the plane waves fade out), the Γ point alone, Gaussian smearing of 0.01 eV and a dipole correction. Each gas is one molecule in a box, at the same cutoff. Structures were converged on r²SCAN+rVV10's own forces, to 0.05 eV/Å, or at worst 0.1, unless a doubt says otherwise, by our optimiser, in which a learned potential only chooses the next point. Each energy is then a single point with a search for lower electronic states, magnetic ones included. The values in HSE06-D3(BJ), optB88-vdW and rev-vdW-DF2 are such single points on r²SCAN+rVV10's structures, and not those methods' own minima or saddles.", "search": "The structures were proposed by the potential PET-MAD (PET-MAD-S 1.6, learned from r²SCAN without spin), with D3(BJ) added. For binding, the whole precursor was dropped on the layer from up to 32 starts, and the lowest were briefly annealed with the layer. A reaction's own start counts as bound too, unless the potential's way in to it has a hump that would hinder it. A lower start behind such a hump is noted, or listed as a reaction if it binds by over 1.8 eV. Each search's energies count from the lowest, in DFT, of a few forms of the layer alone, among them any lower one that it had itself made. These reactions were searched, unless a note says otherwise: the sort that is fastest on the clean face and up to two others, at the roomiest places that the layer leaves, and the likeliest of a few sorts of attack on the inhibitor. For each, the precursor was lowered into the layer from up to 32 starts, held with its bonds half made, and annealed. The lowest structures were climbed to saddles, or scanned along those bonds. Where the top was low, the precursor was also drawn back out by stages, to look for a higher point on its way in. DFT then converged the best path's top and its products, but didn't follow the path between them. A saddle has a negative curvature in DFT along the reacting bonds, and may have soft unstable motions besides. Where none was reached, the top is a structure that springs held, without the springs' energy, which can lie above or below the true saddle. Where the way in has a top too, the values are for the one whose free energy at 500 K is estimated to be higher, and each rate takes whichever is higher by its own method and temperature. A second learned potential also annealed some of the best structures, and its structure is used where DFT found that clearly lower. A lower pose or path, or another reaction altogether, may exist.", "warnings": "The optimiser's points go through the program's interface for dynamics, which can warn of a trajectory's energy whenever the search jumps to an unrelated structure. A real change of electronic state at a given structure shows against its single point, and is then listed as a doubt.", "states": "All of these are r²SCAN+rVV10's, unless a key names another method. An atom's number is its place in the cell, and a bonded neighbour is any atom within about 1.3 times the sum of the covalent radii, which at a saddle can be a mere contact. Energies count from the surface before the step, with any arriving gas far away. A slab's gap and edges are those of the whole thin slab at its k-points, surface states and underside included, so they aren't the material's own. The dipole is the whole cell's, and is positive where its positive end is on top. The room above a site is the mean distance to the inhibitors' nearest heavy atom from points 1.5, 3 and 4.5 Å above it, each counted up to 6 Å. Positions are those of the precursor and the atoms that hold it, with the vacuum along +z.", "rates": "Rates are by transition-state theory, from each named method's energies on r²SCAN+rVV10's structures, with a value for each temperature. The spread is the range of the methods' logarithms. rev-vdW-DF2 and optB88-vdW are close kin, so their agreement shows little. Gases are ideal, with their translation, rigid rotation, symmetry number and spin. Estimated vibrations come from a rule of ours, which turns a gas's rigid motions into soft vibrations and is fitted to calculated ones, so their prefactors are only typical ones. On 919 calculated states, most of them outside that fit, it misses the free energy's thermal part by 12% on average (about 13-fold in a rate at 280 °C), and by far more with bulky ligands, so it's shifted to match a like calculated state where there is one. For a bulky precursor that is bonded or reacting on an insulator's layer, that shift instead comes from fits of ours to how tightly its structure is held, made on about 4,000 calculated states. With each face left out in turn, they miss those states' thermal part by 5% on average (about threefold in a rate at 250 °C). They're less sure in the most crowded states, and at a top that is no saddle. Every site is taken to cover 0.2 nm², to match the calculated one, to ignore its neighbours and to trap each molecule that strikes it while it's empty. Desorption follows from that by detailed balance. “At once” marks a constant over kT/h, about 10¹³ s⁻¹, where this theory fails and no spread is given. A reaction's rate is how fast an unreacted site is converted for good, if that were its only reaction. A product can fall back until its by-product leaves, or until a further step uses it up, which is assumed to take a second. Only the time that a site spends unreacted is counted, so a rate can exceed that step's. The rate includes the wait for a molecule, so it can't exceed the collisions, and methods that all reach that limit may still differ on the barrier. Tunnelling, other conformers and a weakly bound molecule's free gliding are left out, so the spread isn't the whole error. These are single steps on an ideal face, and not rates of growth."}, "known_errors": ["This method's transition states missed our check against measurements: r²SCAN+rVV10 put 18 of 19, mostly of small molecules on silicon and metals, lower against the gas than experiments do, and was off by 0.38 eV on average (76% of their mean size, or 3.7 decades in a rate at 250 °C), and rev-vdW-DF2 by 0.30 eV (59%). A second check judged r²SCAN+rVV10's mean errors by pass marks that we fixed beforehand. Its measurements are mostly of small molecules, and its desorptions mostly of weakly bound ones, near 200 K. The 55 free-energy barriers to desorption from metals were 22% off, mostly too high, which passes, but is no better than guessing one value for all (rev-vdW-DF2 was 30% off, mostly too low, and misses). Without Au and Ag r²SCAN+rVV10's error is 32%, which would miss. The 31 on bare oxides and graphite were 18% off, which passes (rev-vdW-DF2 was 29% off, and misses). The 20 prefactors of desorption were 1.5 decades off, mostly too high, which only just passes, but is no better than guessing one value for all. The 16 free-energy barriers to a first reaction on metals were 26% off, mostly too low, which misses (rev-vdW-DF2 was 26% off, mostly too low, and misses). The 14 free-energy barriers to a layer's decomposition on metals were 51% off, mostly too high, which misses, and is no better than guessing one value for all (rev-vdW-DF2 was 50% off, and misses). The worst was four times too high, in a perfect layer that left its fragments no free site, and 3 more layers gave no value. The 10 chances that a precursor reacts at a collision were 4.2 decades off, too high in 8, which misses, and is no better than guessing one value for all (rev-vdW-DF2 was 4.0 decades off, too high in 8, and misses). About half of those references are our estimates from the dose that saturates a face, whereas the calculation is for its best site. The 12 chances that H₂ or CH₄ reacts at a collision with a metal were 1.6 decades off, too high in 12, which passes (rev-vdW-DF2 was 1.0 decades off, too high in 10, and passes). The 43 full layers' densities were 27% off, which misses. On metals the outcome was right for 42 of 43 molecules that react on heating, and 18 of 27 that leave whole, which misses. Another 5 of its slowest cases hadn't ended. No rate was checked for a precursor of Mo, Ru or Hf, on a native oxide, or for any precursor on a layer.", "The layer is one packing in a small periodic cell, on an ideal slab, and a missing molecule repeats in every cell. A real layer has a range of gaps, and boundaries and dirt, and can spread aside to make room. A co-reactant can also change it, as by hydrolysing a silane's remaining ligands. So these numbers don't say whether a real film grows. No barrier in a layer has been checked against a measurement.", "Forty cases on layers were searched again, from another seed and with twice the effort. In r²SCAN+rVV10, 76 bound states moved by 0.06 eV on average (5% of the binding), and three were lower by 0.2 to 0.9 eV. 126 reactions' tops moved by 0.15 eV (13% of their mean distance from the gas's level): 12 were lower by 0.2 to 1.3 eV, and 14 higher by 0.2 to 1.0. So the fastest rate at 250 °C moved over a hundredfold on 17 of 75 faces. Both searches share their potentials and their rules for sites, and can miss the same path.", "Outside the rates, energies are electronic ones, extrapolated to no smearing, with no zero-point, thermal or entropy terms and no spin–orbit coupling. They hold for this slab and coverage, and the slab's size wasn't varied for this case.", "These are calculated steps on ideal slabs, and no forecast of whether or where a film grows, even where the methods agree. A rule that we built on such steps called 22 of 50 published cases of selective deposition rightly (44%), where always saying “no selectivity” gets 25."], "doubts": ["This is one patch of 1.5 nm² of one glass, whose sites differ from each other and from other patches'. All of its W is W(VI), where a real native oxide has lower oxides and the metal beneath it, which can take or give electrons."], "on_the_full_layer": {"doubts": ["Some of these results are doubtful; see the notes after them."], "the_layer_alone": {"room_above_the_roomiest_site_Å": 3.2, "gap_eV": {"r²SCAN+rVV10": 1.25, "HSE06-D3(BJ)": 1.87}, "band_edges_from_the_vacuum_eV": {"r²SCAN+rVV10": {"highest_filled": -5.41, "lowest_empty": -4.17}, "HSE06-D3(BJ)": {"highest_filled": -5.88, "lowest_empty": -4.0}}, "dipole_e_Å": 1.34}, "binding": {"value": {"quantity": "adsorption energy of the whole precursor, which is negative where it binds", "eV": {"r²SCAN+rVV10": -0.69, "HSE06-D3(BJ)": -0.69, "optB88-vdW": -0.88, "rev-vdW-DF2": -0.58}, "agreement": "The slab's 4 methods with dispersion agree on the sign, and span 0.30 eV, or 43% of r²SCAN+rVV10's value."}, "held_by": "no bond or hydrogen bond, going by distances", "shortest_distances_Å": {"its H to an inhibitor's H": 2.17}, "height_of_its_Ru_above_the_undisturbed_layer's_highest_heavy_atom_Å": 0.6, "bader_charge_of_the_bound_molecule_e": -0.01, "notes": ["HSE06-D3(BJ)'s values are less sure, since the program warned of the bound precursor and the layer alone (dispersion reference change)."]}, "reactions": [{"sort": "addition of the face's O–H to its tmm ligand and its Ru", "equation": "O–H* + Ru(tmm)(CO)₃ → O–Ru(CO)₃(tmm·H)*", "outcome": "Its products didn't keep their bonds as DFT relaxed them."}, {"sort": "loss of its CO to the gas", "equation": "Ru(tmm)(CO)₃ → Ru(tmm)(CO)₂* + CO"}], "not_searched": ["No attack on the inhibitor was searched, since none of the usual sorts suits it and this precursor.", "The clean face's reaction Ru(tmm)(CO)₃ → C₇H₅O₃Ru* + H*, by C–H scission wasn't searched here."], "rates": {"celsius": [150, 250, 350], "gas_pressure_Pa": 10, "log10_collisions_with_a_site_per_second": [4.2, 4.2, 4.1], "the_whole_molecule": {"vibrations": "estimated", "entropy_of_adsorption_J_per_mol_K_at_250_C_and_1_bar": -184, "desorption": {"log10_prefactor_per_second_at_250_C": 17.6, "arrhenius_activation_energy_eV_at_250_C": {"r²SCAN+rVV10": 0.58, "optB88-vdW": 0.77, "HSE06-D3(BJ)": 0.58}, "log10_rate_constant_per_second": {"r²SCAN+rVV10": [10.6, 12.0, 12.8], "rev-vdW-DF2": [12.0, "at once", "at once"], "optB88-vdW": [8.3, 10.1, 11.3], "HSE06-D3(BJ)": [10.6, 12.0, 12.9], "spread": [3.7, null, null]}}, "log10_share_of_sites_taken_if_it_did_not_react": {"r²SCAN+rVV10": [-6.4, -7.8, -8.7], "rev-vdW-DF2": [-7.8, -8.9, -9.7], "optB88-vdW": [-4.1, -6.0, -7.2], "HSE06-D3(BJ)": [-6.4, -7.8, -8.7], "spread": [3.7, 2.9, 2.5]}}, "reactions": [{"equation": "Ru(tmm)(CO)₃ → Ru(tmm)(CO)₂* + CO"}]}, "notes_on_the_results": {"doubts": ["D3's coefficients for W switch near these structures, by a step of about 0.13 eV for each such atom, so HSE06-D3(BJ)'s values are less sure."]}}, "on_the_layer_with_one_molecule_missing": {"doubts": ["Some of these results are doubtful; see the notes after them."], "the_layer_alone": {"room_above_the_roomiest_site_Å": 3.2, "gap_eV": {"r²SCAN+rVV10": 1.19, "HSE06-D3(BJ)": 1.84}, "band_edges_from_the_vacuum_eV": {"r²SCAN+rVV10": {"highest_filled": -5.63, "lowest_empty": -4.44}, "HSE06-D3(BJ)": {"highest_filled": -6.13, "lowest_empty": -4.29}}, "dipole_e_Å": 1.11}, "binding": {"value": {"quantity": "adsorption energy of the whole precursor, which is negative where it binds", "eV": {"r²SCAN+rVV10": -0.73, "HSE06-D3(BJ)": -0.74, "optB88-vdW": -0.9, "rev-vdW-DF2": -0.59}, "agreement": "The slab's 4 methods with dispersion agree on the sign, and span 0.31 eV, or 42% of r²SCAN+rVV10's value."}, "held_by": "no bond or hydrogen bond, going by distances", "shortest_distances_Å": {"its O to the face's W": 3.34}, "height_of_its_Ru_above_the_undisturbed_layer's_highest_heavy_atom_Å": 0.1, "bader_charge_of_the_bound_molecule_e": -0.01, "notes": ["HSE06-D3(BJ)'s values are less sure, since the program warned of the bound precursor and the layer alone (dispersion reference change)."]}, "reactions": [{"sort": "addition of the face's O–H to its tmm ligand and its Ru", "equation": "O–H* + Ru(tmm)(CO)₃ → O–Ru(CO)₃(tmm·H)*", "outcome": "DFT converged a saddle, which in the learned potential leads from the whole precursor to the products. On the way in between the inhibitors, the potential found no hump that lay above both its own top of the reaction and a level 1.1 eV under the gas.", "values": [{"quantity": "energy of the saddle, from the layer and the gas apart", "eV": {"r²SCAN+rVV10": 0.61, "HSE06-D3(BJ)": 0.53, "optB88-vdW": 0.45, "rev-vdW-DF2": 0.77}, "agreement": "The slab's 4 methods with dispersion agree on the sign, and span 0.32 eV, or 52% of r²SCAN+rVV10's value."}, {"quantity": "barrier, from the bound precursor to the saddle", "eV": {"r²SCAN+rVV10": 1.34, "HSE06-D3(BJ)": 1.27, "optB88-vdW": 1.35, "rev-vdW-DF2": 1.36}, "agreement": "The slab's 4 methods with dispersion span 0.09 eV, or 7% of r²SCAN+rVV10's value."}, {"quantity": "that top less the same reaction's on the clean face, each from its own reactants apart, in its own cell and at its own best site, which needn't be the same one", "eV": {"r²SCAN+rVV10": 0.39, "HSE06-D3(BJ)": 0.35, "optB88-vdW": 0.33, "rev-vdW-DF2": 0.42}, "agreement": "The slab's 4 methods with dispersion agree on the sign, and span 0.09 eV, or 23% of r²SCAN+rVV10's value."}, {"quantity": "reaction energy with all the products on the surface, from the layer and the gas apart", "eV": {"r²SCAN+rVV10": -0.18, "HSE06-D3(BJ)": -0.13, "optB88-vdW": -0.34, "rev-vdW-DF2": 0.09}, "agreement": "The slab's 4 methods with dispersion disagree on the sign, and span 0.43 eV, or 239% of r²SCAN+rVV10's value."}], "notes": ["HSE06-D3(BJ)'s values are less sure, since the program warned of the reaction's top, the products on the surface and the layer alone (dispersion reference change)."], "states": [{"state": "the reaction's top", "energy_eV": 0.61, "lengths_Å": {"H102–C155": 1.32, "Ru154–O54": 3.4, "O54–H102": 1.4, "Ru154–C155": 2.37}, "height_of_its_Ru_above_the_undisturbed_layer's_highest_heavy_atom_Å": -0.8, "bonded_neighbours_Å": {"O54": "W25 1.76", "H102": "C155 1.32", "Ru154": "C169 1.87, C167 1.94, C165 1.95, C156 2.08, C157 2.24, C158 2.26, C155 2.37", "C155": "H159 1.09, H160 1.09, H102 1.32, C156 1.47, Ru154 2.37"}, "bader_charges_e": {"O54": -0.97, "H102": 0.34, "Ru154": 0.94, "C155": -0.26}, "gap_eV": {"r²SCAN+rVV10": 1.38, "HSE06-D3(BJ)": 2.06}, "dipole_e_Å": 1.89}, {"state": "the products on the surface", "energy_eV": -0.18, "lengths_Å": {"H102–C155": 1.09, "Ru154–O54": 2.2, "O54–H102": 2.41, "Ru154–C155": 3.27}, "height_of_its_Ru_above_the_undisturbed_layer's_highest_heavy_atom_Å": -1.5, "bonded_neighbours_Å": {"O54": "W25 1.79, Ru154 2.20", "H102": "C155 1.09", "Ru154": "C169 1.84, C167 1.93, C165 1.94, C157 2.25, C156 2.28, C158 2.31, O54 2.20", "C155": "H159 1.08, H102 1.09, H160 1.09, C156 1.49"}, "bader_charges_e": {"O54": -1.0, "H102": 0.06, "Ru154": 1.04, "C155": 0.04}, "gap_eV": {"r²SCAN+rVV10": 1.38, "HSE06-D3(BJ)": 2.05}, "dipole_e_Å": 1.61}], "positions_Å": {"the reaction's top": "W25 3.15 5.33 15.09; O54 2.98 6.52 16.37; H102 2.91 6.59 17.76; Ru154 2.85 5.24 19.51; C155 2.83 7.48 18.74; C156 2.74 7.20 20.18; C157 3.93 6.73 20.79; C158 1.50 6.67 20.62; H159 1.95 7.94 18.31; H160 3.76 7.97 18.45; H161 3.93 6.45 21.83; H162 4.88 7.03 20.36; H163 1.38 6.38 21.66; H164 0.60 6.95 20.09; C165 4.50 4.42 18.89; O166 5.52 3.92 18.79; C167 1.55 4.23 18.48; O168 0.76 3.59 17.97; C169 2.74 3.98 20.89; O170 2.66 3.26 21.77"}}, {"sort": "loss of its CO to the gas", "equation": "Ru(tmm)(CO)₃ → Ru(tmm)(CO)₂* + CO"}], "not_searched": ["No attack on the inhibitor was searched, since none of the usual sorts suits it and this precursor.", "The clean face's reaction Ru(tmm)(CO)₃ → C₇H₅O₃Ru* + H*, by C–H scission wasn't searched here."], "rates": {"celsius": [150, 250, 350], "gas_pressure_Pa": 10, "log10_collisions_with_a_site_per_second": [4.2, 4.2, 4.1], "the_whole_molecule": {"vibrations": "estimated", "entropy_of_adsorption_J_per_mol_K_at_250_C_and_1_bar": -184, "desorption": {"log10_prefactor_per_second_at_250_C": 17.6, "arrhenius_activation_energy_eV_at_250_C": {"r²SCAN+rVV10": 0.61, "rev-vdW-DF2": 0.48, "optB88-vdW": 0.79, "HSE06-D3(BJ)": 0.63}, "log10_rate_constant_per_second": {"r²SCAN+rVV10": [10.2, 11.7, 12.6], "rev-vdW-DF2": [11.8, 13.0, "at once"], "optB88-vdW": [8.1, 9.9, 11.2], "HSE06-D3(BJ)": [10.0, 11.5, 12.4], "spread": [3.7, 3.1, null]}}, "log10_share_of_sites_taken_if_it_did_not_react": {"r²SCAN+rVV10": [-6.0, -7.5, -8.5], "rev-vdW-DF2": [-7.6, -8.8, -9.5], "optB88-vdW": [-3.9, -5.8, -7.0], "HSE06-D3(BJ)": [-5.8, -7.3, -8.3], "spread": [3.7, 3.0, 2.5]}}, "reactions": [{"equation": "O–H* + Ru(tmm)(CO)₃ → O–Ru(CO)₃(tmm·H)*", "note": "By r²SCAN+rVV10 at 150 °C its product mostly falls back, so its rate rests on the assumed further step, and would be higher if that is quicker.", "vibrations": "estimated", "over_its_transition_state_from_the_bound_molecule": {"log10_prefactor_per_second_at_250_C": 12.4, "arrhenius_activation_energy_eV_at_250_C": {"r²SCAN+rVV10": 1.22, "rev-vdW-DF2": 1.24, "optB88-vdW": 1.23, "HSE06-D3(BJ)": 1.15}, "log10_rate_constant_per_second": {"r²SCAN+rVV10": [-2.1, 0.7, 2.5], "rev-vdW-DF2": [-2.3, 0.5, 2.4], "optB88-vdW": [-2.2, 0.5, 2.4], "HSE06-D3(BJ)": [-1.3, 1.3, 3.1], "spread": [1.0, 0.8, 0.7]}}, "log10_reverse_rate_constant_per_second": {"r²SCAN+rVV10": [5.6, 7.1, 8.1], "rev-vdW-DF2": [6.9, 8.2, 9.0], "optB88-vdW": [5.7, 7.2, 8.2], "HSE06-D3(BJ)": [7.2, 8.4, 9.2], "spread": [1.6, 1.3, 1.1]}, "log10_rate_of_first_reaching_its_product_per_site_per_second": {"r²SCAN+rVV10": [-8.1, -6.8, -5.9], "rev-vdW-DF2": [-10.0, -8.3, -7.2], "optB88-vdW": [-6.1, -5.2, -4.6], "HSE06-D3(BJ)": [-7.1, -6.0, -5.3], "spread": [3.9, 3.1, 2.6]}, "log10_rate_per_site_per_second_if_it_were_the_only_reaction": {"r²SCAN+rVV10": [-13.7, -13.9, -14.0], "rev-vdW-DF2": [-16.9, -16.5, -16.2], "optB88-vdW": [-11.8, -12.4, -12.8], "HSE06-D3(BJ)": [-14.3, -14.4, -14.5], "spread": [5.1, 4.1, 3.4]}}, {"equation": "Ru(tmm)(CO)₃ → Ru(tmm)(CO)₂* + CO"}]}, "notes_on_the_results": {"doubts": ["D3's coefficients for W switch near these structures, by a step of about 0.13 eV for each such atom, so HSE06-D3(BJ)'s values are less sure."]}}, "run_times": ["annealing of the layer with the learned potential PET-MAD and D3(BJ), 2 runs (153 to 169 atoms): 555 to 658 s each on 16 vCPUs (AMD EPYC, Intel Xeon).", "search for the precursor's poses on the layer with the learned potential PET-MAD and D3(BJ), 2 runs (170 to 186 atoms): 998 to 1,101 s each on 16 vCPUs (AMD EPYC).", "search for the precursor's reaction in the layer with the learned potential PET-MAD and D3(BJ), 4 runs (170 to 186 atoms): 3,272 to 5,138 s each on 16 vCPUs (AMD EPYC).", "r²SCAN+rVV10 relaxation of a molecule in the DFT code, with the learned potential PET-MAD choosing the steps, 2 runs (2 to 17 atoms): 14 to 42 s each on 8 vCPUs (AMD EPYC).", "r²SCAN+rVV10 single point of a molecule in the DFT code, with a search for lower electronic states, 2 runs (2 to 17 atoms): 18 to 45 s each on 8 vCPUs (AMD EPYC).", "r²SCAN+rVV10 relaxation, with the learned potential PET-MAD choosing the steps, 21 runs (153 to 186 atoms): 77 to 1,479 s each on 16 vCPUs (AMD EPYC, Intel Xeon).", "anneals by molecular dynamics, and relaxations with a learned potential, and not DFT, 6 runs (170 to 186 atoms): 82 to 240 s each on one shared H100.", "r²SCAN+rVV10 single point, with a search for lower electronic states, 13 runs (153 to 186 atoms): 201 to 1,183 s each on 16 vCPUs (AMD EPYC, Intel Xeon).", "r²SCAN+rVV10 search for a saddle in the DFT code, with the learned potential PET-MAD choosing the steps, 6 runs (170 to 186 atoms): 316 to 1,903 s each on 16 vCPUs (AMD EPYC, Intel Xeon).", "rev-vdW-DF2 single point, with a search for lower electronic states, 3 runs (153 to 170 atoms): 60 to 141 s each on 16 vCPUs (AMD EPYC, Intel Xeon).", "optB88-vdW single point, with a search for lower electronic states, 3 runs (153 to 170 atoms): 73 to 298 s each on 16 vCPUs (AMD EPYC, Intel Xeon).", "HSE06-D3(BJ) single point, with a search for lower electronic states, 3 runs (153 to 170 atoms): 555 to 1,777 s each on 16 vCPUs (AMD EPYC, Intel Xeon).", "rev-vdW-DF2 single point of a molecule in the DFT code, with a search for lower electronic states, 2 runs (2 to 17 atoms): 12 to 36 s each on 8 vCPUs (AMD EPYC).", "optB88-vdW single point of a molecule in the DFT code, with a search for lower electronic states, 2 runs (2 to 17 atoms): 10 to 38 s each on 8 vCPUs (AMD EPYC).", "HSE06-D3(BJ) single point of a molecule in the DFT code, with a search for lower electronic states (17 atoms): 16 s on one H200.", "HSE06-D3(BJ) single point of a molecule in the DFT code, with a search for lower electronic states (2 atoms): 11 s on 8 vCPUs (AMD EPYC).", "rev-vdW-DF2 single points on 4 structures in the DFT code, with a search for lower electronic states (186 atoms): 754 s on 16 vCPUs (Intel Xeon).", "optB88-vdW single points on 4 structures in the DFT code, with a search for lower electronic states (186 atoms): 358 s on 16 vCPUs (Intel Xeon).", "HSE06-D3(BJ) single points on 4 structures in the DFT code, with a search for lower electronic states (186 atoms): 6,491 s on 16 vCPUs (Intel Xeon).", "rev-vdW-DF2 single points on 6 structures in the DFT code, with a search for lower electronic states (170 atoms): 798 s on 16 vCPUs (Intel Xeon).", "optB88-vdW single points on 6 structures in the DFT code, with a search for lower electronic states (170 atoms): 570 s on 16 vCPUs (AMD EPYC).", "HSE06-D3(BJ) single points on 6 structures in the DFT code, with a search for lower electronic states (170 atoms): 7,523 s on 16 vCPUs (Intel Xeon)."]}